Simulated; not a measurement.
{"property": "hyperfine couplings of a paramagnetic defect, as ESR and ENDOR would see them", "host": "silicon", "formula": "Si", "defect": "an interstitial vanadium (V, which isn't a vacancy)", "symbol": "V_i", "charge": 2, "spin_S": "3/2", "method": "Every coupling is calculated by DFT, and not measured, in the plane-wave PAW program VASP 6.6.1 (a patched build), with the tensors as in Szász, Hornos, Marsman and Gali (Phys. Rev. B 88, 075202). Each is under its method's name: the screened hybrid HSE06; DD-PBE0, an unscreened hybrid with a share of 1/ε∞ = 0.089 of exact exchange (with ε∞ from HSE06 in our DFT code); the meta-GGA r²SCAN; or the GGA PBEsol. With less exact exchange a trapped carrier tends to spread further. The cell has 216 sites, on r²SCAN's lattice from our DFT code, with the Γ point alone, a cutoff of 400 eV and the PAW files Si_GW and V_pv. The starting structure and the spin came from an earlier search over sites, shapes and spins, in r²SCAN and HSE06 in our DFT code. HSE06 relaxed it at that spin, aiming at forces under 0.05 eV/Å. Each method was then made self-consistent at that one structure and spin, from HSE06's orbitals. To show the one k-point's error, which is probably smaller in the hybrids, PBEsol was also run on a 2×2×2 Monkhorst–Pack mesh. The contact term includes VASP's perturbative term for the core's polarisation at V, which VASP finds with a GGA's potential in every method. It leaves out the frozen core's polarisation at Si. No zero-field splitting is given, since this method can't give one for spins on heavier atoms or on separate anions. The calculation is scalar-relativistic, with no spin–orbit coupling, and so has no g shift and no orbital term. It has no vibrations either. Nuclear spins, moments and abundances are from EasySpin's table, after Stone (IAEA INDC(NDS)-0658 and 0650). For V the quadrupole moment is from Stone's later table (INDC(NDS)-0833).", "lab_check": "For transition-metal guests' own nuclei, the method missed its check against 28 measured couplings: HSE06's median error in a coupling's size was 39%, with 8 within 30%. DD-PBE0's was 39%, r²SCAN's 51% and PBEsol's 48%. Even the 16 d³ and d⁵ ions of V to Fe, which have little orbital moment, were all too small in size in HSE06, by 30 to 57%. The 5 d⁷ and d⁸ ions of Co, Ni and Cu, whose orbital term is left out, were all too large, by 15 to 216%. For nuclei other than transition-metal guests' own, the method passed its check against 73 measured couplings of 45 centres: HSE06's median error in a coupling's size was 7%, with 65 within 30%. DD-PBE0's was 7%, r²SCAN's 10% and PBEsol's 19%. HSE06's median error in 16 measured quadrupole couplings' sizes was 8%, and 58 of 71 centres had the point group of their source's model. Signs weren't checked, and many of the measured values were read from abstracts or from others' tables. Another 8 measured centres have no finished calculation. This centre was among the measured ones, and HSE06's error in size was -49% for the coupling of V that it puts at 64.7 MHz.", "known_error": "In tests in HSE06 on a few centres, the largest coupling of the atom with the most spin changed by up to 7% in a cell twice as large (5 centres, in SiC, AlN, Si₃N₄ and HfO₂), by up to 3% with a higher cutoff and finer grids (9 centres), and by under 1% when relaxed further (10). In the first two of those tests, weaker couplings changed by up to 11% and 6%. All of those were at the Γ point. For five more centres in smaller cells of InGaZnO₄, In₂O₃ and ZnO, three of them at a mean-value point, the higher cutoff and finer grids changed none by over 4%. In narrower gaps the spin reaches further, and the errors are larger: for Se⁺ in Si, in PBEsol, 512 sites on a mesh changed the nearest Si's coupling by about 20%, and a weaker one by over a factor of two. Each PAW file was tested on a few small radicals or free ions, against all-electron X2C in PySCF in the same functional, with the coupling's operator by our own code. Each isotope below has VASP's error in a for the worst test with s-like spin, and for the worst with pure p or d spin, whose a comes from polarisation alone, where there was such a test. Those errors are percentages of the all-electron HSE06 value, and a positive one lies on the side away from zero. With p or d spin, much of r²SCAN's and PBEsol's difference from HSE06 in a is this error in the core's treatment, so b and the atoms' spins compare the functionals more fairly. The field gradients weren't tested in that way. Quadrupole couplings of B, Zn, Ga, Ge and In may be somewhat off. Searching 61 defects again, with three times the random moves, found a lower state at 7 of their 183 stable charges (4%).", "definitions": "Couplings are for H = S·A·I, with the state's whole spin S, and include the sign of the isotope's magnetic moment. The isotropic part a is the contact term. The axial part b is half of the dipolar principal value of largest size, so an axial tensor has a + 2b along its axis and a − b across it. At g = 2, 28.0 MHz splits a line by 1 mT. Vzz is the electric field gradient's principal value of largest size, and η is |Vxx − Vyy|/|Vzz|. In the methods other than HSE06, b and Vzz are from the principal values whose axes lie nearest to HSE06's. An atom's spin is the net spin, in electrons, of all the space that is nearer to it than to any other atom, so a vacancy's is shared among its neighbours. The parts by angular momentum are those within its PAW sphere, which misses much of a diffuse orbital and can take in some of a neighbour's. Places are in Å from the defect's middle. They and the axes are in the Cartesian frame of the primitive cell below. A small v is a vacancy.", "notes": ["Spin lies in the d shell of V. Except in high-spin d⁵ and octahedral d³, the missing orbital term can change its couplings by up to a factor of three, or even their sign."], "structure_in_HSE06": {"in_words": "One V lies between the sites, with 10 Si at 2.47 to 2.76 Å.", "atoms_as_element_x_y_z_spin": ["V 0.00 0.00 0.00 2.40", "Si 1.43 -1.43 1.43 0.02", "Si -1.43 -1.43 -1.43 0.02", "Si 1.43 1.43 -1.43 0.02", "Si -1.43 1.43 1.43 0.02", "Si 2.76 0.00 0.00 0.06", "Si 0.00 2.76 0.00 0.06", "Si 0.00 0.00 -2.76 0.06", "Si 0.00 0.00 2.76 0.06", "Si 0.00 -2.76 0.00 0.06", "Si -2.76 0.00 0.00 0.06"]}, "spin_on_all_atoms_by_element": {"HSE06": {"Si": 0.6, "V": 2.4}, "DD-PBE0": {"Si": 0.85, "V": 2.15}, "r²SCAN": {"Si": 0.79, "V": 2.21}, "PBEsol": {"Si": 1.32, "V": 1.68}, "PBEsol on the mesh": {"Si": 1.06, "V": 1.94}}, "isotopes": {"⁵¹V": {"I": "7/2", "γ/2π_MHz/T": 11.213, "Q_barn": -0.052, "natural_abundance_percent": 99.75, "tests_on_radicals": {"with pure d spin": {"all_electron_a_in_HSE06_MHz": -278, "VASP's_error_percent": {"HSE06": 1, "PBEsol": 5}}}}, "²⁹Si": {"I": "1/2", "γ/2π_MHz/T": -8.465, "natural_abundance_percent": 4.6832, "tests_on_radicals": {"with s-like spin": {"all_electron_a_in_HSE06_MHz": -416, "VASP's_error_percent": {"HSE06": 1, "r²SCAN": -5, "PBEsol": 2}}, "with pure p spin": {"all_electron_a_in_HSE06_MHz": -145, "VASP's_error_percent": {"HSE06": 3, "r²SCAN": -15, "PBEsol": 8}}, "VASP's_error_in_b_in_HSE06_percent": -1}}}, "about_the_shells": "No symmetry was imposed on the runs. The approximate point group has those of the crystal's operations that keep the nearby atoms within 0.07 Å (0.2 Å in a flexible network, if its bonds match), and the main spins and their couplings within 15%, in HSE06 or on a mesh if one was run. Spins and tensors are averaged over it, since the supercell and its k-point often have less symmetry than the defect. Where they split like nuclei by more than that, the group found is too low. A shell is the nuclei of one element that lie about as far from the defect's middle and whose principal values match within about 5% of the largest, by symmetry or by chance. Its values are their mean, and its place, neighbours and axis are those of one of them. Only the defect's own atoms, those with the most spin and the most strongly coupled are given, and none that lies nearly as close to the defect's image in the next cell. The values are for one frozen structure, whose spin can be gathered on fewer atoms than ESR finds. A real centre that hops or tunnels between like distortions shows their average, and one on another of the host's sites may differ.", "approximate_point_group": "Td", "shells": [{"nucleus": "⁵¹V", "count": 1, "role": "the defect's own and the one with the most spin in HSE06", "place_Å": "0.00 0.00 0.00", "neighbours": "10 Si at 2.47 to 2.76 Å", "spin_on_each_atom": {"HSE06": 2.402, "DD-PBE0": 2.151, "r²SCAN": 2.209, "PBEsol": 1.684, "PBEsol on the mesh": 1.935}, "spin_in_its_sphere_in_HSE06": {"s": 0.02, "p": 0.023, "d": 2.186}, "isotropic_a_MHz": {"HSE06": -64.7, "DD-PBE0": -54.2, "PBEsol": -44.5, "PBEsol on the mesh": -48.3}, "core's_part_of_a_in_HSE06_MHz": -189, "axial_b_MHz": {"HSE06": 0.0, "DD-PBE0": 0.0, "r²SCAN": 0.0, "PBEsol": 0.0, "PBEsol on the mesh": 0.0}, "principal_values_in_HSE06_MHz": [-64.7, -64.7, -64.7], "quadrupole_coupling_eQVzz/h_MHz": {"HSE06": 0.0, "DD-PBE0": 0.0, "r²SCAN": 0.0, "PBEsol": 0.0, "PBEsol on the mesh": 0.0}}, {"nucleus": "²⁹Si", "count": 4, "place_Å": "-1.43 -1.43 -1.43", "from_the_nearest_atom_with_the_most_spin_Å": 2.48, "neighbours": "4 Si at 2.34 to 2.42 Å and 1 V at 2.48 Å", "spin_on_each_atom": {"HSE06": 0.016, "DD-PBE0": 0.033, "r²SCAN": 0.022, "PBEsol": 0.048, "PBEsol on the mesh": 0.05}, "spin_in_its_sphere_in_HSE06": {"s": -0.006, "p": -0.017, "d": 0.011}, "isotropic_a_MHz": {"HSE06": 16.7, "DD-PBE0": 12.9, "r²SCAN": 17.1, "PBEsol": 6.47, "PBEsol on the mesh": 8.56}, "axial_b_MHz": {"HSE06": 0.01, "DD-PBE0": -0.03, "r²SCAN": -0.17, "PBEsol": 0.05, "PBEsol on the mesh": 0.0}, "principal_values_in_HSE06_MHz": [16.7, 16.6, 16.6]}, {"nucleus": "²⁹Si", "count": 4, "place_Å": "-2.78 -2.78 -2.78", "from_the_nearest_atom_with_the_most_spin_Å": 4.82, "neighbours": "4 Si at 2.34 to 2.35 Å", "spin_on_each_atom": {"HSE06": 0.016, "DD-PBE0": 0.019, "r²SCAN": 0.017, "PBEsol": 0.021, "PBEsol on the mesh": 0.022}, "spin_in_its_sphere_in_HSE06": {"s": 0.002, "p": 0.005, "d": 0.001}, "isotropic_a_MHz": {"HSE06": -7.27, "DD-PBE0": -7.11, "r²SCAN": -7.9, "PBEsol": -5.93, "PBEsol on the mesh": -7.4}, "axial_b_MHz": {"HSE06": -0.87, "DD-PBE0": -0.97, "r²SCAN": -0.94, "PBEsol": -0.97, "PBEsol on the mesh": -0.96}, "principal_values_in_HSE06_MHz": [-9.01, -6.39, -6.39], "axis_of_b_in_HSE06": "0.58 0.58 0.58"}, {"nucleus": "²⁹Si", "count": 6, "place_Å": "0.00 -2.76 0.00", "from_the_nearest_atom_with_the_most_spin_Å": 2.76, "neighbours": "4 Si at 2.36 to 2.42 Å and 1 V at 2.76 Å", "spin_on_each_atom": {"HSE06": 0.06, "DD-PBE0": 0.071, "r²SCAN": 0.073, "PBEsol": 0.076, "PBEsol on the mesh": 0.072}, "spin_in_its_sphere_in_HSE06": {"p": 0.019}, "isotropic_a_MHz": {"HSE06": -0.15, "DD-PBE0": 0.01, "r²SCAN": -2.17, "PBEsol": -0.6, "PBEsol on the mesh": -0.13}, "axial_b_MHz": {"HSE06": -2.96, "DD-PBE0": -3.25, "r²SCAN": -3.4, "PBEsol": -3.16, "PBEsol on the mesh": -3.07}, "principal_values_in_HSE06_MHz": [-6.07, 3.21, 2.4], "axis_of_b_in_HSE06": "0.71 0.00 0.71"}, {"nucleus": "²⁹Si", "count": 12, "place_Å": "-4.10 4.10 1.35", "from_the_nearest_atom_with_the_most_spin_Å": 5.96, "neighbours": "4 Si at 2.35 to 2.36 Å", "spin_on_each_atom": {"HSE06": 0.002, "DD-PBE0": 0.004, "r²SCAN": 0.004, "PBEsol": 0.007, "PBEsol on the mesh": 0.005}, "spin_in_its_sphere_in_HSE06": {"p": 0.001}, "isotropic_a_MHz": {"HSE06": -0.95, "DD-PBE0": -1.26, "r²SCAN": -1.34, "PBEsol": -1.61, "PBEsol on the mesh": -1.98}, "axial_b_MHz": {"HSE06": -0.15, "DD-PBE0": -0.2, "r²SCAN": -0.2, "PBEsol": -0.3, "PBEsol on the mesh": -0.16}, "principal_values_in_HSE06_MHz": [-1.24, -0.81, -0.79], "axis_of_b_in_HSE06": "0.71 -0.71 0.07"}, {"nucleus": "²⁹Si", "count": 12, "place_Å": "-1.38 4.09 -1.38", "from_the_nearest_atom_with_the_most_spin_Å": 4.53, "neighbours": "4 Si at 2.35 to 2.36 Å", "spin_on_each_atom": {"HSE06": -0.002, "DD-PBE0": 0.0, "r²SCAN": -0.002, "PBEsol": 0.004, "PBEsol on the mesh": 0.003}, "spin_in_its_sphere_in_HSE06": {"p": -0.003, "d": 0.001}, "isotropic_a_MHz": {"HSE06": 0.52, "DD-PBE0": -0.39, "r²SCAN": -0.1, "PBEsol": -1.4, "PBEsol on the mesh": -0.81}, "axial_b_MHz": {"HSE06": 0.15, "DD-PBE0": 0.14, "r²SCAN": 0.17, "PBEsol": 0.16, "PBEsol on the mesh": 0.11}, "principal_values_in_HSE06_MHz": [0.81, 0.43, 0.31], "axis_of_b_in_HSE06": "0.66 -0.35 0.66"}, {"nucleus": "²⁹Si", "count": 24, "place_Å": "0.00 5.45 -2.72", "from_the_nearest_atom_with_the_most_spin_Å": 6.09, "neighbours": "4 Si at 2.35 to 2.36 Å", "spin_on_each_atom": {"HSE06": 0.002, "DD-PBE0": 0.003, "r²SCAN": 0.003, "PBEsol": 0.006, "PBEsol on the mesh": 0.004}, "spin_in_its_sphere_in_HSE06": {"p": 0.001}, "isotropic_a_MHz": {"HSE06": -0.56, "DD-PBE0": -0.77, "r²SCAN": -0.92, "PBEsol": -0.97, "PBEsol on the mesh": -0.61}, "axial_b_MHz": {"HSE06": -0.12, "DD-PBE0": -0.16, "r²SCAN": -0.17, "PBEsol": -0.26, "PBEsol on the mesh": -0.18}, "principal_values_in_HSE06_MHz": [-0.79, -0.49, -0.39], "axis_of_b_in_HSE06": "0.65 0.59 -0.48"}], "agreement_between_methods": {"about": "Each is against HSE06. The overlap is 1 − Σ|s − s′|/Σ(|s| + |s′|) over all atoms, and is 1 where their spins are the same. The counts and the mean are over the shells above that have a principal value of 5 MHz or more in HSE06, and the mean is of the changes' sizes, in the principal value whose axis lies nearest to that of HSE06's largest.", "DD-PBE0": {"overlap_of_the_atoms'_spins": 0.92, "shells_with_the_same_sign_of_a": "3 of 4", "same_strongest_shell": true, "mean_change_in_the_largest_principal_value_percent": 12}, "r²SCAN": {"overlap_of_the_atoms'_spins": 0.93, "shells_with_the_same_sign_of_a": "4 of 4", "same_strongest_shell": false, "mean_change_in_the_largest_principal_value_percent": 35}, "PBEsol": {"overlap_of_the_atoms'_spins": 0.76, "shells_with_the_same_sign_of_a": "4 of 4", "same_strongest_shell": true, "mean_change_in_the_largest_principal_value_percent": 30}}, "host_crystal": {"space_group": "Fd-3m", "primitive_cell_Å": ["0.0000 2.7221 -2.7221", "-2.7221 -2.7221 0.0000", "0.0000 2.7221 2.7221"], "supercell_matrix": [[-3, -6, -3], [-3, 0, 3], [-3, 0, -3]], "nearest_image_Å": 16.3}, "run_times": ["a rough start in PBEsol or PBEsol+U, an HSE06 relaxation, and the couplings in HSE06 and then in the three other methods, and in PBEsol on a mesh, in VASP (217 atoms): 7,659 s on 32 vCPUs (AMD EPYC)."]}